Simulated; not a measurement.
{"formula": "CuTaS3", "space_group": "Pnma", "property": "band gap under pressure", "method": {"name": "r²SCAN, from cells of slightly less and more volume with the shape and atoms relaxed, at 0 K", "program": "dft", "known_error": "In our tests of r²SCAN on nine mostly stiff crystals without moments, the gap's dE/d ln V was on average 1.0 eV from the measured one and its dE/dP 7 meV per GPa, though a soft crystal's error per GPa can be many times that."}, "notes": ["The slopes leave out spin–orbit coupling, which can change them.", "The remaining notes are on the crystal's structure and ground state.", "r²SCAN puts Cu's and Ag's filled d levels too high, so such a compound's gap is typically 0.6 to 1.1 eV too narrow, and can close."], "caution": "Some of these results are doubtful; see the notes after them.", "structure": {"cell": {"a": 9.555, "b": 3.509, "c": 11.871}, "sites": [["Cu", "4c", 0.2289, 0.25, 0.2138], ["Ta", "4c", 0.3937, 0.25, 0.8679], ["S", "4c", 0.2765, 0.25, 0.4011], ["S", "4c", 0.4196, 0.25, 0.0985], ["S", "4c", 0.4164, 0.25, 0.6765]], "relaxed_in": "r²SCAN", "starting_structure": "a measured one from the Crystallography Open Database"}, "values": {"gap_slope_with_pressure_meV_per_GPa": -18.4, "gap_slope_with_log_volume_eV": 0.86, "least_direct_gap_slope_with_log_volume_eV": 1.09, "hydrostatic_bulk_modulus_GPa": 46.9}, "ground_state": {"method": "r²SCAN", "program": "dft", "energy_above_hull_meV_per_atom": 0, "band_gap_eV": 0.62, "band_gap_with_spin_orbit_eV": 0.61, "magnetic_order": "none"}, "notes_on_the_results": {"notes": ["With 2% less and more volume (steps of 0.02 in ln V), and the shape and atoms relaxed, the pressure changes by +1.01 and −0.87 GPa, which is a bulk modulus of 46.9 GPa. Each 1% of volume changes a by 0.38%, b by 0.16% and c by 0.46%.", "The r²SCAN gap changes by −16 meV when squeezed and by +18 meV when stretched, so dE/d ln V is 0.86 eV and dE/dP is −18.4 meV per GPa.", "The least direct gap changes by −21 meV when squeezed and by +22 meV when stretched, so its dE/d ln V is 1.09 eV and its dE/dP is −23.2 meV per GPa.", "A slope of under 1 eV in the volume is within the method's error, so even its sign is unsure."]}, "run_times": {"this_property": ["r²SCAN relaxation in a fixed cell, 8 runs (20 atoms, 96 k-points): from 14 s (3 steps) to 27 s (6 steps) on 16 vCPUs (AMD EPYC), summing to 2.8 min.", "r²SCAN single point with band energies, 3 runs (20 atoms, 56 k-points, bands at 39 k-points): 12 to 13 s each on 16 vCPUs (AMD EPYC), summing to 37 s.", "Together these used 55 vCPU-minutes."]}}